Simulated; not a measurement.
{"material": "I4/mmm MoSi₂(110) on Fddd TiGe₂(010)", "family": "joints between two conductors", "design": {"substrate": "TiGe2", "film": "MoSi2", "fit": 1}, "method": "One abrupt interface between two stoichiometric slabs in vacuum, at 0 K, with the film strained to the substrate. Indices are on the axes of each space group's standard setting. Each crystal was relaxed beforehand in r²SCAN+rVV10 in VASP. The learned potential PET-MAD ranked its faces and endings, and with D3 chose the arrangement, and but for magnetic metals and some other magnets set the film's thinning and inner displacements and each slab's far face, which DFT holds as they are. r²SCAN+rVV10 in our DFT code (PAW, 480 eV, dipole correction) relaxed up to 6 Å on each side of the interface, and the same atoms of each slab alone, for up to three pairs of endings. The values are those of the pair with the highest work of separation less the cost of its two cuts, which is the potential's less what the bare slabs gain in DFT.", "check_against_measurements": {"summary": "The works were compared with published values for 30 pairs. The 6 pairs of solid elements, whose values rest on estimated surface energies, were 0.27 J/m² off (root mean square), but the 24 of a metal on a carbide, nitride or boride, mostly measured as liquid drops and then raised by 28% (the median by which the solid metals' calculated surface energies exceed their liquids' measured surface tensions), were 1.3 J/m² too high on average, and their differences hardly beat predicting none (1.15 against 1.26 J/m²). The work functions of 41 faces, nearly all of elements, were 0.31 eV off, and 0.11 eV too low on average. Works between other compounds, and the distance, are unchecked. About a fifth of the library was added after this comparison: most of its magnets, ordered alloys and semimetals, every crystal of over 24 atoms, and those with Pr, Nd or a noble gas.", "properties": {"work of separation": {"bar": "missed, with an error in a change of 1.18 J/m², against a bar of 0.45 and 1.44 for predicting no change", "least_change_taken_as_resolved": "1.45 J/m²"}, "contact potential": {"bar": "missed, with an error in a change of 0.41 eV, against a bar of 0.30 and 0.82 for predicting no change", "least_change_taken_as_resolved": "0.45 eV"}}}, "warnings": ["Nothing tests whether the two crystals would react, or whether this interface could be grown. Other faces, endings or oxygen contents can give very different values."], "substrate": {"formula": "TiGe2", "space_group": "Fddd", "lattice_lengths_A": [5.016, 8.589, 8.74], "face": "(010)", "cells_in_the_ending": 1, "outer_planes_before_relaxing": "Ge, Ti at 0.7 Å, Ge at 1.4 Å, Ge at 2.1 Å", "bare_work_function_eV": 4.67}, "film": {"formula": "MoSi2", "space_group": "I4/mmm", "lattice_lengths_A": [3.198, 3.198, 7.817], "face": "(110)", "cells_in_the_ending": 1, "outer_planes_before_relaxing": "MoSi₂, MoSi₂ at 2.3 Å", "note": "The lattice lengths are the unstrained crystal's, and the bare levels the strained film's.", "bare_work_function_eV": 4.16}, "fit": "4 cells of MoSi₂(110) on 3 of TiGe₂(010), with [1-1-1] along [30-1], in 65.8 Å² and 126 atoms; the film is strained by −3.4% and −3.8% in the plane and +0.9% along its normal", "values": {"work_of_separation_J_per_m2": 2.39, "shortest_distance_across_A": 2.41, "contact_potential_eV": -0.51}, "standard_errors": {}, "definitions": {"work_of_separation_J_per_m2": "The energy to part the interface into two relaxed slabs, with the film still strained.", "shortest_distance_across_A": "The shortest distance between an atom of the substrate and one of the film.", "contact_potential_eV": "The film's work function less the substrate's, on the bare faces that join."}, "search": ["the learned potential PET-MAD, with D3's dispersion, relaxed 32 placings, and has a work of separation of 2.69 J/m² for this one", "TiGe₂ ends, before relaxing and in one cell of its face, in Ge, Ti at 0.7 Å, Ge at 1.4 Å, Ge at 2.1 Å", "MoSi₂ ends, before relaxing and in one cell of its face, in MoSi₂, MoSi₂ at 2.3 Å"], "other_endings": [], "bonding": "shortest distance across 2.41 Å (Si–Ge, the film's atom first); contacts within 1.17 times their covalent radii and 0.7 Å of both atoms' shortest: Si–Ge 6.1 per nm² at 2.41–2.44 Å, Mo–Ge 6.1 per nm² at 2.51–2.91 Å, Si–Ti 6.1 per nm² at 2.72–2.81 Å, Mo–Ti 6.1 per nm² at 2.94–3.29 Å", "structure": {"cell_A": [[7.523, 4.37, 0.0], [-7.523, 4.37, 0.0], [0.0, 0.0, 38.4]], "symbols": "Ge Ti Ge Ge Ti Ge Ge Ti Ge Ge Ti Ge Ge Ti Ge Ge Ti Ge Ge Ti Ge Ge Ti Ge Ge Ti Ge Ge Ti Ge Ge Ti Ge Ge Ti Ge Ge Ti Ge Ge Ti Ge Ge Ti Ge Ge Ti Ge Ge Ti Ge Ge Ti Ge Mo Si Si Mo Si Si Mo Si Si Mo Si Si Mo Si Si Mo Si Si Mo Si Si Mo Si Si Mo Si Si Mo Si Si Mo Si Si Mo Si Si Mo Si Si Mo Si Si Mo Si Si Mo Si Si Mo Si Si Mo Si Si Mo Si Si Mo Si Si Mo Si Si Mo Si Si Mo Si Si Mo Si Si", "substrate_atoms": 54, "positions_from_the_learned_potential_A": [[1.27, 6.56, 6.66], [-2.5, 4.37, 7.38], [-1.24, 6.55, 7.87], [0.0, 4.36, 8.49], [1.25, 6.55, 9.43], [-2.51, 4.37, 10.11], [-1.26, 6.56, 10.75], [-0.0, 4.37, 11.47], [1.25, 6.55, 12.2], [-2.51, 4.37, 12.93], [-1.26, 6.56, 13.7], [-0.0, 4.36, 14.36], [1.23, 6.53, 15.04], [-2.52, 4.37, 15.69], [3.78, 6.54, 16.47], [0.03, 4.32, 17.36], [1.29, 6.53, 17.88], [-2.61, 4.35, 18.25], [-3.75, 6.56, 6.66], [-7.52, 4.37, 7.38], [1.26, 2.18, 7.87], [-5.01, 4.36, 8.49], [-3.76, 6.55, 9.43], [-7.52, 4.37, 10.11], [1.25, 2.19, 10.75], [-5.02, 4.37, 11.47], [-3.76, 6.55, 12.2], [0.0, 0.0, 12.93], [1.25, 2.19, 13.64], [-5.02, 4.37, 14.35], [3.78, 2.22, 15.05], [-7.51, 4.37, 15.69], [-1.26, 6.57, 16.62], [-5.02, 4.37, 17.04], [3.72, 2.21, 17.88], [-7.41, 4.4, 18.25], [-1.24, 2.19, 6.66], [2.51, 4.37, 7.38], [-3.75, 2.18, 7.87], [5.02, 4.36, 8.49], [-1.25, 2.18, 9.43], [2.51, 4.37, 10.11], [3.76, 6.56, 10.75], [5.02, 4.37, 11.47], [-1.25, 2.18, 12.2], [2.51, 4.37, 12.93], [3.76, 6.55, 13.64], [5.02, 4.38, 14.35], [-1.26, 2.18, 15.07], [2.5, 4.37, 15.76], [1.24, 2.2, 16.47], [4.96, 4.43, 17.41], [-1.25, 2.19, 17.88], [2.49, 4.36, 18.42], [-3.14, 3.27, 31.63], [-0.61, 3.28, 31.74], [1.86, 7.64, 31.73], [4.38, 5.46, 29.42], [-4.39, 3.27, 29.46], [-1.88, 3.27, 29.46], [-3.14, 3.27, 27.16], [-0.62, 3.27, 27.16], [1.87, 7.64, 27.16], [4.39, 5.46, 24.89], [-4.38, 3.27, 24.9], [-1.88, 3.27, 24.89], [-3.13, 3.27, 22.61], [-0.62, 3.28, 22.6], [-5.64, 3.28, 22.64], [4.38, 5.42, 20.35], [-4.4, 3.29, 20.32], [-1.87, 3.26, 20.33], [0.62, 5.46, 31.63], [3.15, 5.46, 31.74], [-1.9, 5.46, 31.73], [0.62, 3.27, 29.42], [-0.63, 5.46, 29.46], [1.88, 5.46, 29.46], [0.62, 5.46, 27.16], [3.14, 5.46, 27.16], [-1.89, 5.46, 27.16], [0.62, 3.27, 24.89], [-0.63, 5.46, 24.91], [1.88, 5.46, 24.9], [0.63, 5.46, 22.64], [3.14, 5.46, 22.63], [-1.87, 5.46, 22.63], [0.64, 3.3, 20.35], [-0.61, 5.49, 20.31], [1.87, 5.53, 20.46], [0.62, 1.09, 31.63], [-4.38, 5.46, 31.74], [5.62, 5.46, 31.73], [0.62, 7.64, 29.42], [-0.63, 1.09, 29.46], [-5.65, 5.46, 29.46], [0.62, 1.09, 27.16], [-4.39, 5.46, 27.16], [5.64, 5.46, 27.16], [0.62, 7.64, 24.9], [-0.63, 1.09, 24.89], [1.87, 1.09, 24.9], [0.62, 1.1, 22.61], [-4.4, 5.45, 22.64], [5.64, 5.45, 22.6], [0.61, 7.65, 20.45], [-0.64, 1.1, 20.34], [-5.64, 5.45, 20.31], [4.38, 3.27, 31.63], [-0.61, 7.65, 31.74], [1.86, 3.27, 31.73], [-3.14, 5.46, 29.42], [3.13, 3.27, 29.46], [-1.88, 7.64, 29.46], [4.39, 3.27, 27.16], [-0.62, 7.64, 27.16], [1.87, 3.27, 27.16], [-3.14, 5.46, 24.9], [3.14, 3.27, 24.9], [-1.89, 7.64, 24.91], [4.38, 3.28, 22.64], [-0.64, 7.64, 22.64], [1.87, 3.28, 22.63], [-3.13, 5.45, 20.46], [3.14, 3.2, 20.46], [-1.9, 7.61, 20.32]], "relaxed_positions_A": [[1.27, 6.56, 6.66], [-2.5, 4.37, 7.38], [-1.24, 6.55, 7.87], [0.0, 4.36, 8.49], [1.25, 6.55, 9.43], [-2.51, 4.37, 10.11], [-1.26, 6.56, 10.75], [-0.0, 4.37, 11.47], [1.25, 6.55, 12.2], [-2.51, 4.37, 12.93], [-1.26, 6.56, 13.72], [0.0, 4.37, 14.38], [1.25, 6.55, 15.06], [-2.51, 4.36, 15.76], [3.77, 6.54, 16.49], [0.01, 4.35, 17.28], [1.31, 6.53, 17.91], [-2.6, 4.37, 18.33], [-3.75, 6.56, 6.66], [-7.52, 4.37, 7.38], [1.26, 2.18, 7.87], [-5.01, 4.36, 8.49], [-3.76, 6.55, 9.43], [-7.52, 4.37, 10.11], [1.25, 2.19, 10.75], [-5.02, 4.37, 11.47], [-3.76, 6.55, 12.2], [0.0, 0.0, 12.93], [1.25, 2.19, 13.66], [-5.01, 4.37, 14.35], [3.77, 2.2, 15.07], [-7.52, 4.39, 15.76], [-1.26, 6.57, 16.63], [-5.01, 4.37, 17.06], [3.72, 2.21, 17.9], [-7.43, 4.36, 18.33], [-1.24, 2.19, 6.66], [2.51, 4.37, 7.38], [-3.75, 2.18, 7.87], [5.02, 4.36, 8.49], [-1.25, 2.18, 9.43], [2.51, 4.37, 10.11], [3.76, 6.56, 10.75], [5.02, 4.37, 11.47], [-1.25, 2.18, 12.2], [2.51, 4.37, 12.93], [3.76, 6.55, 13.66], [5.02, 4.38, 14.37], [-1.25, 2.18, 15.07], [2.51, 4.37, 15.77], [1.25, 2.2, 16.5], [4.98, 4.42, 17.35], [-1.25, 2.19, 17.95], [2.48, 4.35, 18.46], [-3.14, 3.27, 31.75], [-0.62, 3.27, 31.85], [1.86, 7.64, 31.85], [4.38, 5.45, 29.53], [-4.39, 3.27, 29.57], [-1.89, 3.27, 29.57], [-3.14, 3.27, 27.28], [-0.63, 3.27, 27.28], [1.87, 7.64, 27.28], [4.39, 5.46, 25.0], [-4.38, 3.27, 25.0], [-1.89, 3.27, 24.99], [-3.13, 3.26, 22.71], [-0.62, 3.27, 22.67], [-5.64, 3.27, 22.73], [4.38, 5.43, 20.39], [-4.4, 3.28, 20.41], [-1.88, 3.25, 20.37], [0.62, 5.46, 31.75], [3.15, 5.46, 31.85], [-1.91, 5.46, 31.85], [0.62, 3.27, 29.53], [-0.63, 5.46, 29.57], [1.88, 5.45, 29.57], [0.62, 5.45, 27.28], [3.14, 5.45, 27.28], [-1.89, 5.46, 27.28], [0.62, 3.27, 25.0], [-0.62, 5.45, 25.0], [1.87, 5.45, 25.0], [0.63, 5.45, 22.74], [3.15, 5.45, 22.69], [-1.88, 5.45, 22.73], [0.63, 3.29, 20.41], [-0.61, 5.48, 20.44], [1.85, 5.53, 20.47], [0.62, 1.09, 31.75], [-4.38, 5.46, 31.85], [5.62, 5.46, 31.85], [0.62, 7.64, 29.53], [-0.63, 1.09, 29.57], [-5.65, 5.45, 29.57], [0.62, 1.08, 27.28], [-4.39, 5.45, 27.28], [5.63, 5.46, 27.28], [0.62, 7.64, 25.0], [-0.63, 1.09, 24.99], [1.87, 1.09, 25.0], [0.62, 1.09, 22.71], [-4.39, 5.45, 22.73], [5.63, 5.45, 22.67], [0.61, 7.64, 20.54], [-0.64, 1.11, 20.38], [-5.64, 5.44, 20.42], [4.38, 3.27, 31.75], [-0.62, 7.64, 31.85], [1.86, 3.27, 31.85], [-3.14, 5.45, 29.53], [3.13, 3.27, 29.57], [-1.89, 7.64, 29.57], [4.38, 3.27, 27.28], [-0.63, 7.64, 27.28], [1.87, 3.27, 27.28], [-3.14, 5.45, 25.0], [3.13, 3.27, 25.0], [-1.89, 7.64, 25.0], [4.38, 3.27, 22.74], [-0.63, 7.64, 22.73], [1.86, 3.27, 22.69], [-3.12, 5.45, 20.54], [3.15, 3.19, 20.47], [-1.9, 7.61, 20.44]], "largest_force_eV_per_A": 0.035}, "run_times": ["structure search with the learned potential PET-MAD and D3 (126 atoms): 162 s on 16 vCPUs (AMD EPYC).", "r²SCAN+rVV10 relaxation of a slab in our DFT code, 3 runs (54 to 126 atoms): 74 to 138 s each on 16 vCPUs (AMD EPYC, Intel Xeon).", "r²SCAN+rVV10 single point of a slab in our DFT code, 3 runs (54 to 126 atoms): 44 to 185 s each on 16 vCPUs (AMD EPYC, Intel Xeon)."]}